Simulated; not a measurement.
{"formula": "La2Te2S", "space_group": "Cmc2_1", "property": "relaxed structure and formation energy", "method": {"name": "r²SCAN+rVV10", "program": "dft", "known_error": "On compounds with a large volume per atom in our tests, it missed measured formation enthalpies by 0.06 eV per atom and volumes by 1.7% on average. Its competing phases and elements may have used any of our builds. Put on one zero, their energies agreed within 0.13 meV per atom in nine of ten, but about one magnetic run in fifty ended in another state."}, "notes": ["A learned potential took the relaxation's first steps, and DFT finished it. No distortion of lower symmetry was looked for, except any that an order of spins or orbitals brings, so the crystal may be unstable against one.", "The values with spin–orbit coupling rest on a further run, with no atom moved. All the others leave it out.", "The hull is built from a list of measured and predicted phases of these elements, in the same method. Most of those were relaxed by a learned potential and then loosely by DFT, which in a few left the potential's cell as it was.", "A label such as La1 counts that element's sites, in the structure's order.", "The formation energy is relative to double hcp La, trigonal Te and orthorhombic S₈.", "Our list of phases has no other structure of this formula, so none was compared.", "The gap in r²SCAN+rVV10 is typically 20 to 30% too narrow, by our tests.", "With spin–orbit coupling a gap in r²SCAN+rVV10 is usually too narrow, so it needn't be nearer the real one than the gap without."], "structure": {"cell": {"a": 4.541, "b": 17.77, "c": 8.223}, "sites": [["La", "4a", 0, 0.0514, 0], ["La", "4a", 0, 0.3228, 0.0772], ["Te", "4a", 0, 0.3023, 0.4709], ["Te", "4a", 0, 0.4501, 0.8037], ["S", "4a", 0, 0.0955, 0.6607]], "relaxed_in": "r²SCAN+rVV10", "before_relaxation": {"source": "a calculated one from the Alexandria database", "space_group": "Cmc2_1", "cell": {"a": 4.56, "b": 17.84, "c": 8.249}, "sites": [["La", "4a", 0, 0.0511, 0], ["La", "4a", 0, 0.323, 0.0796], ["Te", "4a", 0, 0.3029, 0.4734], ["Te", "4a", 0, 0.4504, 0.8052], ["S", "4a", 0, 0.0956, 0.6609]]}}, "values": {"formation_energy_eV_per_atom": -2.074, "energy_above_hull_meV_per_atom": 41, "cohesive_energy_eV_per_atom": 5.38, "band_gap_eV": 1.52, "gap_is_direct": true, "least_direct_gap_eV": 1.52, "density_g_per_cm3": 5.66, "volume_Å3_per_atom": 33.18, "magnetic_order": "none", "formation_energy_with_spin_orbit_eV_per_atom": -2.07, "band_gap_with_spin_orbit_eV": 1.36, "least_direct_gap_with_spin_orbit_eV": 1.44, "dimensions_of_bonding": 3, "is_polar": true, "nearest_neighbours_Å": {"La–S": 2.78, "La–Te": 3.19}, "neighbours": {"La1": "2 S at 2.90 and 2.93 Å (133° apart) and 6 Te (2 at 3.32, 2 at 3.38 and 2 at 3.46 Å)", "La2": "2 S at 2.78 Å (109° apart) and 4 Te (1 at 3.19, 1 at 3.26 and 2 at 3.29 Å)", "Te1": "5 La (1 at 3.26, 2 at 3.29 and 2 at 3.46 Å)", "Te2": "5 La (1 at 3.19, 2 at 3.32 and 2 at 3.38 Å)", "S": "4 La (2 at 2.78, 1 at 2.90 and 1 at 2.93 Å)"}, "lowest_mixture_of_other_formulas": [{"formula": "La2Te3", "space_group": "Pnma", "share_of_atoms": 0.5, "formation_energy_eV_per_atom": -1.885, "structure_is_by_analogy": true}, {"formula": "La2TeS2", "space_group": "P-3m1", "share_of_atoms": 0.5, "formation_energy_eV_per_atom": -2.344, "structure_is_by_analogy": true}], "energy_above_that_mixture_meV_per_atom": 41}, "notes_on_the_results": {"notes": ["Through its 6 Te and 2 S, La1 shares faces with 4 La, edges with 5 La, and corners with 8 La. Through its 4 Te and 2 S, La2 shares edges with 7 La, and corners with 8 La (La–Te–La 110 to 160°).", "The relaxed crystal is itself among the listed phases, one from Alexandria.", "No moments survive from a start with parallel spins.", "The band gap is direct, at the zone-boundary point k = (0, 1, 0). Here k is in the reciprocal axes of the conventional cell."]}, "run_times": {"relaxation_and_ground_state": ["The learned potential PET-MAD, first guess at the structure, which DFT may not use (10 atoms): 11 s on 4 vCPUs (AMD EPYC).", "r²SCAN+rVV10 single point, 3 runs (10 atoms): from 11 s (24 k-points) to 70 s (36 k-points, spin-polarised) on 4 vCPUs, summing to 1.9 min.", "r²SCAN+rVV10 relaxation (10 atoms, 36 k-points, 5 steps): 26 s on 4 vCPUs (AMD EPYC).", "r²SCAN+rVV10 single point with band energies (10 atoms, 36 k-points, bands at 62 k-points): 17 s on 16 vCPUs (AMD EPYC).", "r²SCAN+rVV10 single point with band energies, 2 runs (10 atoms, 36 k-points): 18 s (bands at 14 k-points) and 18 s (bands at 15 k-points) on 4 vCPUs (AMD EPYC).", "r²SCAN+rVV10+SOC single point with band energies, 2 runs (10 atoms, 24 k-points): 20 s (bands at 9 k-points) and 26 s (with a search for the band edges over many further k-points) on 16 vCPUs (AMD EPYC).", "Together these used 29 vCPU-minutes."]}}